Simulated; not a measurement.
{"formula": "AlPSe4", "space_group": "I222", "property": "spin–orbit splittings at the band edges", "method": {"name": "r²SCAN with spin–orbit coupling", "program": "dft", "known_error": "In our tests on 11 semiconductors with no atom heavier than tellurium, r²SCAN's split-off energies were typically 5% under the measured ones (in Carrier and Wei, arXiv:cond-mat/0403409), while its gaps are usually too narrow, and its spin splittings have had only one test against measurement (Sakano et al., arXiv:1205.3005)."}, "notes": ["The bands, and so the gap, were made self-consistent with spin–orbit coupling, with no atom moved.", "Coordinates of k are in the reciprocal axes of the conventional cell.", "The remaining notes are on the crystal's structure and ground state.", "The gap in r²SCAN+rVV10 is typically 20 to 30% too narrow, by our tests."], "caution": "The crystal's structure or ground state is in some doubt; see the notes after the results.", "values": {"r²SCAN_gap_without_the_coupling_eV": 1.59, "r²SCAN_gap_with_the_coupling_eV": 1.58, "valence_top_at": "near k = (0, 0.61, 0)", "conduction_bottom_at": "zone-boundary point k = (0, 0, 1)", "valence_spin_splitting_meV": 25, "conduction_spin_splitting_meV": 0, "conduction_spin_splitting_coefficient_α_eV_Å": 0.05}, "structure": {"cell": {"a": 5.965, "b": 6.012, "c": 9.348}, "sites": [["Al", "2a", 0, 0, 0], ["P", "2b", 0.5, 0, 0], ["Se", "8k", 0.2274, 0.287, 0.371]], "relaxed_in": "r²SCAN+rVV10", "starting_structure": "a guess, made by putting other elements into another crystal's structure, and relaxing or resizing it with learned potentials"}, "ground_state": {"method": "r²SCAN+rVV10", "program": "dft", "energy_above_hull_meV_per_atom": 18, "magnetic_order": "none"}, "notes_on_the_results": {"notes": ["Without the coupling, neither edge is a threefold level that lies clear of the other bands, so no split-off energy is given.", "Spins at the valence edge: the band's two branches lie 25 meV apart, with their spins along [0 1 0]. The edge is a valley away from the k-points at which time reversal makes them meet, so it has no linear coefficient. Of such points the band comes nearest to the edge at the zone-boundary point k = (0, 0.5, 0.5), 135 meV lower, near which its branches part by 2αk, with α of 0.09 eV Å roughly along [0 3 2], under 0.05 roughly along [0 2 −1], and next to nothing at right angles to both.", "Spins at the conduction edge: the band's two branches lie within 1 meV of each other. Near the zone-boundary point k = (0, 0, 1) they part by 2αk, with a linear coefficient α of 0.05 eV Å across [1 0 0] and under 0.05 along it. The spins point towards the point or away from it, in a radial pattern, one way where k lies along [0 0 1] and the other way where it lies across that. Their component along any one axis makes up at most 49% of their squared length, with each direction of k weighted by its splitting squared. Rashba's pattern makes up 0% of the spins' squared length, with the same weights.", "The remaining notes are on the crystal's structure and ground state.", "The crystal lies 18 meV per atom above another structure of this formula, one built by analogy with a form of AlPS₄, in space group P-42c."]}, "run_times": {"this_property": ["r²SCAN single point, 2 runs (6 atoms): 9 s (72 k-points) and 12 s (245 k-points) on 4 vCPUs (AMD EPYC).", "r²SCAN single point with band energies, 2 runs (6 atoms, 72 k-points): 12 s (bands at 11 k-points) and 23 s (bands at 78 k-points) on 4 vCPUs (AMD EPYC).", "r²SCAN+SOC single point with band energies (6 atoms, 72 k-points, with a search for the band edges over many further k-points): 21 s on 16 vCPUs (Intel Xeon).", "Together these used 9.3 vCPU-minutes."]}}